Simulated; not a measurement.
{"what": "the C 1s XPS line at a defect", "defect": "a dangling bond on C, backed by three Si (a C adatom over a second-layer C)", "place": "0.4 Å into the amorphous SiO₂ from interface 1, the Si face, (0001), of 4H-SiC under SiO₂", "stack": "SiO₂ on the polar faces of 4H-SiC (model 2)", "series": ["XPS lines: the dangling bonds of one stack, in a stack of SiO₂ on the polar faces of 4H-SiC (model 2)"], "model": "The clean cell has 280 atoms and is 11.1 × 11.1 Å in the plane. It repeats 15 Å of 4H-SiC and 11 Å of amorphous SiO₂, with no vacuum. In the plane the 4H-SiC has r²SCAN's lattice constant (a = 3.078 Å). The film is one small, fully bonded network of about 2.3 g/cm³, which stands in for the glass. Interface 1 has 11 Si–O bonds to the film, with one C adatom on three Si. Interface 2 has six C–Si and three C–O bonds to the film. The cell is one of 48 networks that were annealed by switching bonds under a model of springs, with eight H atoms on chosen sorts of site. The learned potential PET-MAD relaxed the lowest, and r²SCAN chose among eight for a low energy, a clean gap, a small field in the channel and a usual density. The cell was aged until 47 anneals and pushes with PET-MAD proposed nothing that r²SCAN put 0.01 eV lower. r²SCAN then relaxed its atoms and its period. A real interface has many local structures, and this is only one. The disorder of so small a cell leaves a built-in field of about 0.6 V/nm in the film, in HSE06, which shifts its levels with depth.", "method": "XPS binding energies by ΔSCF in VASP 6.6.1, with plane waves to 420 eV and PAW potentials, in the screened hybrid HSE06, the meta-GGA r²SCAN and the GGA PBEsol, each self-consistent. A binding energy is the total energy with one core electron taken from one atom, less the ground state's, with the atoms held. The valence electrons relax about the hole. The hole is spherical and has no spin, and the other core electrons are frozen, so there are no multiplets, spin–orbit splittings, satellites or widths. The structures were relaxed beforehand in our DFT code's HSE06. The runs have the one k-point (¼, ¼, ¼). The electron leaves the cell, and the hole's periodic images are removed by this study's own solution of Komsa and Pasquarello's model, with the layers' calculated optical permittivities. That leaves a lone hole at its nearest interface, with the thick layer on each side going on for ever, and with any layer of under 8.5 Å between them as it is. No layer has free carriers. The defect has the lowest form that a search found near its site, from starts that were built by rule or proposed by learned potentials. It's named as it was built, and its bonds show what it became. Only a few of the added and near atoms have a hole. Most near ones were picked for a bond to an added atom or for the largest change of their potential in our DFT code, so they aren't typical. Each charge has the spin that a search for lower electronic states found in our DFT code, and keeps it with the hole. Of the charges that stayed at the defect, those given are up to three that HSE06 has lowest as the Fermi level crosses the gap of 4H-SiC, with the one at its top, and the neutral one of a bare O vacancy. None under −4 was tried, and those over +4 only for some impurities and added protons. The defect's own images are removed by that model too, with static permittivities, and its cell is lined up with the clean stack at the far atoms. The PAW files are C, H, O and Si_GW. VASP's warning from BRMIX comes once, as a charged cell's run starts from neutral atoms' densities, and is harmless there. Where mixing didn't settle, a run went on by direct minimisation, and any error from FEXCP is that first try's.", "known_errors": "Against measurements, this study's HSE06 values (r²SCAN's at metals) were off on average by 0.32 eV (28.4%) in 55 shifts of atoms at interfaces or defects (with the right sign in 50 of the 51 of 0.3 eV or more), 0.33 eV (12.1%) in 16 shifts between layers (with the right sign in 16 of the 16 of 0.3 eV or more) and 0.42 eV (42% of a typical shift of 1 eV) in 38 lines counted from another element's or from a metal's Fermi level. Our marks are 25% with nine right signs in ten for each of the first two groups, and 0.5 eV for the third. By those, the first misses. Without GeO₂'s values, whose miss led us to change Ge's PAW file, the first group was 0.29 eV (26.6%) off, and the first misses. 49 more measured values have no calculated one. A measured peak's assignment to a bonding is itself often inferred, and some were measured on another shell, as Ga's and Ge's 3d. As a test of the frozen core, HSE06's shifts between gas molecules were set against all-electron ΔSCF in PySCF: C 1s was, on average over 6 shifts, 0.09 eV (2%) off, mostly too large. In r²SCAN, a cell of twice the area moved six shifts in three clean stacks by up to 0.04 eV (4% of a shift of 1 eV), and a 4 × 4 mesh of k-points by up to 0.01. A shift between two layers includes this model's interface dipole. Its error can only be judged from the band offsets, which have the functional's own error too. In our DFT code's HSE06 its barrier for holes from 4H-SiC into amorphous SiO₂, at its (0001) face, is 0.59 eV (21%) under the median of 4 laboratories' measurements, which span 1.1 eV. Over this study's defects the size checks average 0.02, 0.03 and 0.07 eV at charges 0, ±1 and ±2 (about 9, 3 and 6% of the initial-state changes), though far-reaching forms have none. At ±3 and ±4, where few have one, the correction for the defect's images averages 0.4 eV (25%). No higher charge has one, so those are the least sure. ", "notes": ["An unpaired electron splits the lines of the atoms that it lies on, and the values are of the mean.", "No value is given where the hole pulls an empty level under the filled ones, and draws electrons into it, which sudden photoemission need not do. That is so in PBEsol for C181 in charge 0."], "conventions": "A shift is positive where the binding energy is higher, and counts from a layer's mean line in the clean stack: C 1s from that of the 4H-SiC. A mean line is that of the layer's regular inner atoms, with their mean initial state and the mean screening of up to three of them. A shift's initial-state part is that of the core's Kohn–Sham level in the ground state, and its final-state part is the rest, which comes from how the hole is screened. Each binding energy is calculated as a difference from the same line in a gas, and put on an absolute scale by the measured C 1s at 290.91 eV in CH₄ (as given in Huang, J. Chem. Theory Comput., 20, 7990, 2024). A shift uses no measured value. The valence edge of 4H-SiC is its bulk's, at the layer's middle in the clean stack, in each functional's own bands, and a crystal's includes spin–orbit coupling. Its distance from this cell's last filled level is our DFT code's, with r²SCAN's for PBEsol. A measurement from the Fermi level is higher by that level's height over the edge. An IAO charge is an atom's charge in our DFT code's intrinsic atomic orbitals, in HSE06, without the hole. Atoms keep their numbers in the clean stack. A depth counts from the plane that divides two layers, which an interface's own atoms can lie on either side of. Interface 1 is the Si face, (0001), of 4H-SiC under SiO₂. Interface 2 is the C face, (000-1), of 4H-SiC under SiO₂. Added atoms follow the last. A change is an atom's binding energy with the defect, less its own in the clean stack. Places in Å count from the defect's centre, with z across the layers. A size check is what a cell of twice the area, relaxed again, would add to a line's initial-state part, going by the potential at that atom in our DFT code's HSE06. The values don't include it.", "mean_lines_of_the_clean_stack": [{"line": "C 1s", "layer": "4H-SiC", "inner_atoms": 60, "of_which_a_hole_counts_in_the_mean": 1, "shift_eV": "the zero", "C 1s binding energy from the valence edge of 4H-SiC, eV": {"HSE06": 281.5, "r²SCAN": 281.81, "PBEsol": 282.26}, "standard_deviation_of_their_initial_state_shifts_in_PBEsol_eV": 0.08, "slope_of_the_layer's_initial_state_shifts_along_z_in_PBEsol_eV_per_nm": -0.06, "part of the line that is screening by the other layers, in the continuum model, eV": 0.04}], "the_same_atoms_in_the_clean_stack": [{"atom": "C181", "place": "0.5 Å into the amorphous SiO₂ from interface 1", "bonds_angstrom": {"H182": 1.084, "Si176": 1.997, "Si179": 2.002, "Si178": 2.006}, "iao_charge": -0.77, "C 1s shift, eV": {"HSE06": 0.41, "r²SCAN": 0.41, "PBEsol": 0.33}, "parts_of_PBEsol's_shift_eV": {"initial_state": 0.5, "final_state": -0.17}}, {"atom": "C162", "place": "1.9 Å into the 4H-SiC from interface 1", "bonds_angstrom": {"Si147": 1.723, "Si178": 1.833, "Si179": 1.835, "Si176": 1.839}, "iao_charge": -1.14, "C 1s shift, eV": {"HSE06": -1.37, "r²SCAN": -1.34, "PBEsol": -1.27}, "parts_of_PBEsol's_shift_eV": {"initial_state": -1.47, "final_state": 0.2}}], "with_the_defect": [{"charge": "+1", "net_spin_moment_mu_B": 0, "Fermi levels at which our DFT code's HSE06 has it lowest of the charges that stayed at the defect, in eV over the valence edge of 4H-SiC where that layer comes nearest, in a gap of 3.13 eV": [0.0, 2.52], "place": "at interface 1", "new_bonds_angstrom": {"C162–C181": 1.68}, "atoms_with_a_hole": [{"atom": "C181", "which": "0.0 Å from the defect's centre", "place": "at interface 1", "bonds_angstrom": {"C162": 1.685, "Si179": 1.902, "Si176": 1.906, "Si178": 1.909}, "iao_charge": -0.63, "C 1s shift, eV": {"HSE06": 2.24, "r²SCAN": 2.17, "PBEsol": 2.03}, "parts_of_PBEsol's_shift_eV": {"initial_state": 2.34, "final_state": -0.31}, "change_eV": {"HSE06": 1.83, "r²SCAN": 1.76, "PBEsol": 1.7}, "parts_of_PBEsol's_change_eV": {"initial_state": 1.83, "final_state": -0.13}, "size_check_eV": -0.03}, {"atom": "C162", "which": "1.7 Å from the defect's centre", "place": "1.7 Å into the 4H-SiC from interface 1", "bonds_angstrom": {"C181": 1.685, "Si147": 1.784, "Si178": 1.864, "Si176": 1.87, "Si179": 1.876}, "iao_charge": -0.97, "C 1s shift, eV": {"HSE06": 0.83, "r²SCAN": 0.9, "PBEsol": 0.87}, "parts_of_PBEsol's_shift_eV": {"initial_state": 0.77, "final_state": 0.1}, "change_eV": {"HSE06": 2.2, "r²SCAN": 2.23, "PBEsol": 2.14}, "parts_of_PBEsol's_change_eV": {"initial_state": 2.25, "final_state": -0.11}, "size_check_eV": 0.0}], "near_atoms_angstrom": {"C181": [0.0, 0.0, 0.0], "C162": [-0.02, -0.03, -1.68], "Si179": [0.4, 1.62, -0.9], "Si176": [-1.63, -0.48, -0.86], "Si178": [1.21, -1.19, -0.88], "C164": [2.95, -0.76, -1.34], "C165": [2.11, 2.17, -1.39], "C158": [-2.15, -2.23, -1.23], "C154": [-0.83, 2.93, -1.38], "C159": [-2.95, 0.72, -1.38], "C161": [0.82, -2.94, -1.38], "O222": [-2.41, 2.35, 0.79], "Si147": [-0.01, -0.01, -3.47], "O229": [3.27, 0.93, 0.83], "Si177": [-2.53, 2.45, -0.82], "O243": [-0.66, -3.43, 0.92], "Si180": [3.4, 0.96, -0.79]}, "PBEsol's initial-state changes of the near atoms' lines, with no hole, eV": {"C181 1s": 1.83, "C162 1s": 2.25, "Si179 2p": 0.99, "Si176 2p": 0.97, "Si178 2p": 0.97, "C164 1s": 0.6, "C165 1s": 0.6, "C158 1s": 0.6, "C154 1s": 0.61, "C159 1s": 0.6, "C161 1s": 0.61, "O222 1s": 0.43, "Si147 2p": 1.29, "O229 1s": 0.43, "Si177 2p": 0.54, "O243 1s": 0.44, "Si180 2p": 0.54}}, {"charge": "0", "net_spin_moment_mu_B": 1, "hirshfeld_spins_in_dft's_HSE06": {"C162": 0.1, "C181": 0.69}, "Fermi levels at which our DFT code's HSE06 has it lowest of the charges that stayed at the defect, in eV over the valence edge of 4H-SiC where that layer comes nearest, in a gap of 3.13 eV": [2.53, 3.13], "place": "0.4 Å into the amorphous SiO₂ from interface 1", "atoms_with_a_hole": [{"atom": "C181", "which": "0.0 Å from the defect's centre", "place": "0.4 Å into the amorphous SiO₂ from interface 1", "bonds_angstrom": {"Si176": 1.987, "Si179": 1.992, "Si178": 1.996}, "bond_angles_degrees": [85, 85, 85], "iao_charge": -0.68, "C 1s shift, eV": {"HSE06": 0.55, "r²SCAN": 0.47}, "change_eV": {"HSE06": 0.14, "r²SCAN": 0.06}, "size_check_eV": -0.01}, {"atom": "C162", "which": "2.2 Å from the defect's centre", "place": "1.8 Å into the 4H-SiC from interface 1", "bonds_angstrom": {"Si147": 1.736, "Si178": 1.838, "Si179": 1.842, "Si176": 1.844}, "iao_charge": -1.1, "C 1s shift, eV": {"HSE06": -1.12, "r²SCAN": -1.07, "PBEsol": -0.96}, "parts_of_PBEsol's_shift_eV": {"initial_state": -1.05, "final_state": 0.09}, "change_eV": {"HSE06": 0.26, "r²SCAN": 0.27, "PBEsol": 0.31}, "parts_of_PBEsol's_change_eV": {"initial_state": 0.43, "final_state": -0.12}, "size_check_eV": 0.0}], "near_atoms_angstrom": {"C181": [0.0, 0.0, 0.0], "Si176": [-1.5, -0.44, -1.22], "Si179": [0.37, 1.49, -1.26], "Si178": [1.11, -1.09, -1.24], "C162": [-0.01, -0.03, -2.23], "O259": [1.65, 1.72, 2.36], "O222": [-2.42, 2.38, 0.38], "O229": [3.3, 0.93, 0.42], "C158": [-2.14, -2.21, -1.63], "C164": [2.93, -0.76, -1.73], "C165": [2.09, 2.16, -1.79], "C159": [-2.93, 0.71, -1.78], "C154": [-0.81, 2.9, -1.78], "C161": [0.83, -2.91, -1.77], "O251": [0.85, -2.43, 2.44], "O243": [-0.67, -3.46, 0.51], "O253": [-0.88, -0.8, 3.41]}, "PBEsol's initial-state changes of the near atoms' lines, with no hole, eV": {"C181 1s": 0.34, "Si176 2p": 0.04, "Si179 2p": 0.04, "Si178 2p": 0.04, "C162 1s": 0.43, "O259 1s": -0.1, "O222 1s": -0.02, "O229 1s": -0.03, "C158 1s": 0.03, "C164 1s": 0.03, "C165 1s": 0.02, "C159 1s": 0.02, "C154 1s": 0.02, "C161 1s": 0.02, "O251 1s": -0.1, "O243 1s": -0.02, "O253 1s": -0.15}}], "agreement_of_the_functionals_on_the_changes": {"margin": 0.1, "all methods": {"on_each_atom's_sign": {"agree": 3, "disagree": 0, "too_close_to_tell": 1}, "on_each_pair's_order": {"agree": 6, "disagree": 0}}, "r²SCAN against HSE06": {"on_each_atom's_sign": {"agree": 3, "disagree": 0, "too_close_to_tell": 1}, "on_each_pair's_order": {"agree": 6, "disagree": 0}, "mean_difference": -0.0275, "mean_absolute_difference_as_percent_of_the_mean_size": 4.3, "mean_absolute_difference_in_changes_between_atoms_as_percent_of_their_mean_size": 5.3}, "PBEsol against HSE06": {"on_each_atom's_sign": {"agree": 3, "disagree": 0}, "on_each_pair's_order": {"agree": 3, "disagree": 0}, "mean_difference": -0.0467, "mean_absolute_difference_as_percent_of_the_mean_size": 5.6, "mean_absolute_difference_in_changes_between_atoms_as_percent_of_their_mean_size": 9.3}}, "median minutes for one hole on 32 CPUs, with each functional starting from the last one's orbitals": {"PBEsol": 3.4, "r²SCAN": 4.8, "HSE06": 19.0}, "run_times": ["single points of the ground state in VASP, in PBEsol, then r²SCAN, then HSE06, 3 runs (279 to 280 atoms): 1,589 to 3,449 s each on 32 vCPUs (AMD EPYC).", "single points with a core hole in VASP, in PBEsol, then r²SCAN, then HSE06, 7 runs (279 to 280 atoms): 1,128 to 3,440 s each on 32 vCPUs (AMD EPYC, Intel Xeon).", "single points with a core hole in VASP, in PBEsol, then r²SCAN (279 atoms): 775 s on 32 vCPUs (AMD EPYC)."]}